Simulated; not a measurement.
{"material": "amorphous La₂Hf₂O₇", "defect": "Y in place of La", "method": "These results are calculated by density functional theory, in the hybrid HSE06 unless a key names another functional. The film is modelled by 6 periodic cells, with no surface, which were chosen from 8 for a low energy and a wide gap. First the learned potential PET-MAD-S 1.6 quenched them from the melt at about 80 K/ps, with springs to keep hot anions from pairing. r²SCAN then aged each by keeping whichever of over 100 local disturbances lowered it, and r²SCAN+rVV10 relaxed it to zero stress. Plain r²SCAN then relaxed its atoms once more. Each site is a random La atom of a cell. The film only relaxes about the defect, and isn't melted or annealed with it, so an impurity that was there during growth may be bonded otherwise. Our plane-wave PAW DFT code relaxed each charge at fixed volume and spin, first in r²SCAN (500 eV) from distorted starts and from the neighbouring charges' structures, and then in HSE06 (450 eV) from the best of those, at Γ. Spin–orbit coupling and zero-point motion are left out. Charged cells have Kumagai and Oba's correction, and vertical levels that of Gake et al., both in our own code, with the film's dielectric constants from perturbation theory in r²SCAN, at Γ in one to three of its cells.", "known_error": "In our tests, mostly on vacancies, H and main-group guests in oxides and nitrides, a site's thermodynamic level in HSE06 moved by 0.05 eV in VASP at the same structures (root mean square), by 0.2 in a cell four times as large, and by 0.2 with 60% more starts, which moved a mean of six sites by 0.1. Most hardly moved, and a few by 1 eV or more. Those starts moved HSE06's vertical levels by 0.4 eV, and formation energies in both HSE06 and r²SCAN by 0.2, apart from two sites in Si₃N₄. Where we compared them, HSE06's gaps of such cells lay from about 1.5 eV under measured ones (SiO₂ and AlN) to about 1 over (Nb₂O₅), so whether a level near an edge is in a real film's gap isn't settled.", "check_against_measurements": "In HSE06, eleven vertical levels in amorphous oxides were 0.9 eV from measured absorption, photoemission and detrapping energies (root mean square), which misses our bar of 0.6, though an absorption also has the attraction that these leave out. The error in a change was 1.2 eV, against 2.1 for predicting none. HSE06's thermodynamic levels in two silicate glasses failed against redox potentials in melts: under 80% of pairs were in order, and changes were worse than predicting none. A melt compensates each charge and these cells don't, and the errors follow the defect's charge, by about 1 eV for each unit.", "definitions": "A level is the Fermi level at which two relaxed charges are equal in energy, whatever barrier lies between them. A vertical level keeps the atoms of its first charge, and has no attraction between electron and hole. Each method's edges are its own highest filled and lowest empty levels of the same cell with nothing added. They can be tail states, and they and the film's own traps can lie on the miscoordinated atoms that a fast quench leaves. U is the level at which a charge gains an electron less that at which it loses one. It is given only at sites where every carrier is on or beside the defect, and the spin on the Y changes in both steps with no bond between anions made or broken, so its mean needn't be the difference of the mean levels. A carrier counts as spread if under about half of it lies in a sphere of 15 atoms' volume. So small a cell can't hold a shallow, hydrogen-like state. A state with no unpaired electron is spin-restricted. Each method has its own state of each charge, which is the lowest that it found, except that one with a spread carrier has to be 0.7 eV lower to count, and one with a carrier trapped elsewhere 0.5 eV. Charges that weren't tried can be lower, as the film itself can trap further carriers. A bond is any contact within 0.45 Å of the covalent radii's sum that no third atom bridges at over 80°. Formation energies have the Fermi level at the method's own valence edge, and exchange atoms with hcp Y and double hcp La. They leave out what the glass itself gained, where undoing the defect shows a gain. If the Y held all the change, its formal valence would be the charge plus 3. An atom's spin or share is that in its Voronoi cell.", "charges_tried": ["+1", "0", "−1"], "site": "3 of 6", "place_angstrom": [5.7, 1.19, 7.35], "bonds_of_the_La_that_was_there_in_r2scan": "O at 2.36, O at 2.36, O at 2.40, O at 2.53, O at 2.54, O at 2.57, O at 2.60, O at 2.95 Å", "the_host_cells_atoms_by_number_of_bonds_in_r2scan": {"Hf": {"5": 3, "6": 16, "7": 1}, "La": {"5": 1, "6": 3, "7": 7, "8": 8, "9": 1}, "O": {"3": 20, "4": 47, "5": 3}}, "structure_before_relaxing_made_from_the_r2scan_host": {"lattice_angstrom": [[11.878, 0.213, 0.035], [0.215, 11.761, 0.107], [0.031, 0.102, 11.601]], "positions_angstrom": {"Hf1": [8.32, 0.22, 1.72], "Hf2": [8.9, 5.42, 9.93], "Hf3": [9.6, 3.2, 1.26], "Hf4": [8.86, 8.99, 3.37], "Hf5": [3.09, 10.81, 6.84], "Hf6": [11.25, 7.83, 5.2], "Hf7": [8.63, 0.11, 5.78], "Hf8": [8.34, 3.37, 7.38], "Hf9": [8.2, 1.29, 10.08], "Hf10": [3.01, 11.13, 1.53], "Hf11": [10.87, 5.51, 7.36], "Hf12": [6.69, 7.65, 9.82], "Hf13": [4.72, 1.98, 1.8], "Hf14": [6.96, 2.97, 3.93], "Hf15": [0.87, 2.73, 1.65], "Hf16": [2.46, 3.64, 7.59], "Hf17": [12.36, 8.85, 8.2], "Hf18": [5.81, 8.55, 2.03], "Hf19": [3.46, 4.99, 1.31], "Hf20": [4.3, 4.86, 4.51], "La21": [11.92, 11.23, 11.11], "La22": [5.98, 11.13, 4.28], "La23": [7.05, 5.65, 1.49], "La24": [11.6, 6.52, 1.8], "La25": [3.09, 8.28, 11.35], "La26": [5.18, 4.05, 9.68], "La27": [0.02, 12.08, 7.2], "La28": [9.1, 9.24, 11.42], "La29": [11.3, 2.83, 9.51], "La30": [7.27, 6.34, 5.54], "La31": [2.79, 1.07, 9.82], "La32": [2.66, 8.25, 4.17], "La33": [1.42, 5.57, 10.1], "La34": [-1.32, 3.19, 4.52], "La35": [8.71, 8.99, 7.62], "La36": [4.11, 7.35, 7.68], "La37": [5.72, 10.82, 10.55], "La38": [2.62, 1.7, 4.64], "La39": [11.44, -0.19, 3.33], "O40": [7.03, 1.4, 5.2], "O41": [1.76, 3.27, 9.64], "O42": [10.84, 7.6, 7.4], "O43": [2.39, 10.52, -0.37], "O44": [8.33, 1.93, 0.34], "O45": [7.36, 10.03, 2.22], "O46": [9.73, 1.57, 2.54], "O47": [10.02, 0.65, 9.77], "O48": [0.94, 5.0, 7.61], "O49": [10.21, 10.87, 1.39], "O50": [0.65, 0.71, 9.46], "O51": [1.02, 7.27, 0.22], "O52": [3.57, 5.73, 11.05], "O53": [6.6, 7.38, 7.77], "O54": [8.24, 3.83, 5.38], "O55": [6.61, 1.35, 2.47], "O56": [8.28, 1.33, 7.6], "O57": [9.63, 7.95, 1.83], "O58": [4.84, 8.41, 9.79], "O59": [9.13, 5.0, 0.32], "O60": [3.68, 9.11, 6.22], "O61": [1.93, 9.9, 2.62], "O62": [4.82, 9.22, 3.61], "O63": [3.64, 5.18, 8.39], "O64": [3.09, 3.83, 5.69], "O65": [1.45, 10.37, 8.0], "O66": [6.83, 5.65, 10.36], "O67": [10.8, 9.4, 4.0], "O68": [7.43, 9.58, 9.54], "O69": [8.7, 3.3, 9.53], "O70": [5.19, 3.88, 1.0], "O71": [4.59, 9.8, 0.91], "O72": [10.36, 1.11, 5.24], "O73": [10.9, 5.29, 9.55], "O74": [10.77, 5.75, 5.37], "O75": [11.31, 2.68, 0.22], "O76": [8.23, 3.85, 2.61], "O77": [10.13, 10.65, 6.89], "O78": [1.21, 0.68, 1.27], "O79": [7.32, 10.61, 6.35], "O80": [3.87, 0.41, 2.86], "O81": [4.89, 2.86, 3.86], "O82": [4.78, 6.4, 5.62], "O83": [0.61, 7.05, 3.71], "O84": [8.97, 8.03, 5.23], "O85": [11.13, 9.45, 9.7], "O86": [3.12, 5.68, 3.22], "O87": [3.99, 2.48, 8.36], "O88": [1.44, 4.62, 0.89], "O89": [6.41, 3.6, 7.66], "O90": [7.94, 11.42, 11.49], "O91": [1.64, 11.42, 5.45], "O92": [8.78, 5.41, 7.77], "O93": [8.81, 7.41, 9.81], "O94": [6.26, 4.95, 3.9], "O95": [1.96, 7.69, 9.03], "O96": [2.93, 2.95, 2.04], "O97": [4.73, 6.87, 1.54], "O98": [4.23, 11.32, 8.5], "O99": [11.12, 4.16, 2.37], "O100": [0.59, 2.06, 3.55], "O101": [10.52, 3.43, 7.15], "O102": [0.98, 8.34, 6.09], "O103": [6.22, 1.19, 9.64], "O104": [4.39, 12.73, 11.95], "O105": [6.98, 8.09, 11.87], "O106": [1.58, 1.91, 6.97], "O107": [7.24, 7.52, 3.21], "O108": [8.74, 11.14, 3.92], "O109": [4.19, 0.26, 5.72], "Y110": [5.7, 1.19, 7.35]}}, "gap_in_hse06_ev": 5.34, "gap_in_r2scan_ev": 4.25, "levels": [{"charges": "+1/0", "above_valence_edge_in_hse06_ev": 0.51, "below_conduction_edge_in_hse06_ev": 4.83, "above_valence_edge_in_r2scan_ev": 0.14, "notes_on_hse06": ["Here the spin changes on the atoms beside the Y, and hardly on the Y itself."]}, {"charges": "0/−1", "above_valence_edge_in_hse06_ev": 4.66, "below_conduction_edge_in_hse06_ev": 0.68, "above_valence_edge_in_r2scan_ev": 3.88, "notes_on_hse06": ["Here a carrier lies mainly on the film's atoms beyond the defect's first neighbours at charge −1, in a trap that the film has anyway or that the defect made."]}], "vertical_levels": [{"from_charge": "+1", "to_charge": "0", "above_valence_edge_in_hse06_ev": 2.37, "below_conduction_edge_in_hse06_ev": 2.97}], "states_in_hse06": [{"charge": "+1", "unpaired_electrons": 1, "carriers": "on or beside the defect", "lowest_of_the_charges_tried_at_fermi_levels": "below 0.51 eV", "formation_energy_in_r2scan_ev": -0.41, "correction_included_in_hse06_ev": 0.0, "bonds_of_the_added_Y": "O at 2.23, O at 2.26, O at 2.32, O at 2.42, O at 2.43, O at 2.46, O at 2.47, O at 2.62 Å", "atoms_with_most_spin": [{"atom": "O87", "spin": 0.63, "from_the_added_atom_angstrom": 2.3, "bonds": "Hf at 2.17, Y at 2.26, La at 2.53, La at 2.67 Å"}, {"atom": "O89", "spin": 0.27, "from_the_added_atom_angstrom": 2.5, "bonds": "Hf at 2.01, La at 2.47, Y at 2.47 Å"}], "other_minima": [{"uncorrected_energy_over_this_in_hse06_ev": -0.32, "unpaired_electrons": 1, "carriers": "some trapped elsewhere in the film"}, {"uncorrected_energy_over_this_in_hse06_ev": 0.29, "unpaired_electrons": 1}], "unpaired_electrons_tried_in_either_method": [1], "starts": {"HSE06": 3, "r²SCAN": 10}, "largest_force_ev_per_angstrom": 0.024, "relaxed_positions_of_atoms_that_moved_over_0.15_angstrom": {"O41": [2.05, 3.25, 9.62], "O48": [0.86, 4.83, 7.66], "O64": [2.92, 3.89, 5.58], "O87": [4.25, 2.47, 8.0], "O89": [6.31, 3.4, 7.73], "O103": [6.26, 1.08, 9.54], "O106": [1.9, 1.74, 7.13], "Y110": [5.84, 1.0, 7.34]}}, {"charge": "0", "unpaired_electrons": 0, "lowest_of_the_charges_tried_at_fermi_levels": "above 0.51 eV and below 4.66 eV", "formation_energy_in_r2scan_ev": -0.27, "bonds_of_the_added_Y": "O at 2.22, O at 2.23, O at 2.30, O at 2.33, O at 2.48, O at 2.52, O at 2.56 Å", "unpaired_electrons_tried_in_either_method": [0], "starts": {"HSE06": 2, "r²SCAN": 8}, "largest_force_ev_per_angstrom": 0.014, "relaxed_positions_of_atoms_that_moved_over_0.15_angstrom": {"O91": [1.79, 11.44, 5.55], "O106": [1.41, 2.05, 6.85], "O109": [4.29, 0.36, 5.84]}}, {"charge": "−1", "unpaired_electrons": 1, "carriers": "some trapped elsewhere in the film", "lowest_of_the_charges_tried_at_fermi_levels": "above 4.66 eV", "formation_energy_in_r2scan_ev": 3.61, "correction_included_in_hse06_ev": 0.13, "bonds_of_the_added_Y": "O at 2.20, O at 2.22, O at 2.29, O at 2.31, O at 2.50, O at 2.53, O at 2.60 Å", "atoms_with_most_spin": [{"atom": "La26", "spin": 0.25, "from_the_added_atom_angstrom": 3.7, "bonds": "O at 2.26, O at 2.40, O at 2.47, O at 2.54, O at 2.56, O at 3.11 Å"}, {"atom": "Hf12", "spin": 0.22, "from_the_added_atom_angstrom": 6.1, "bonds": "O at 2.03, O at 2.10, O at 2.11, O at 2.15, O at 2.15, O at 2.15 Å"}, {"atom": "La36", "spin": 0.15, "from_the_added_atom_angstrom": 6.0, "bonds": "O at 2.31, O at 2.35, O at 2.36, O at 2.48, O at 2.55, O at 2.59 Å"}], "unpaired_electrons_tried_in_either_method": [1], "starts": {"HSE06": 2, "r²SCAN": 10}, "largest_force_ev_per_angstrom": 0.02, "relaxed_positions_of_atoms_that_moved_over_0.15_angstrom": {"Hf5": [3.23, 10.81, 6.95], "La26": [5.1, 4.29, 9.56], "La31": [2.84, 1.19, 9.93], "La32": [2.62, 8.4, 4.2], "La34": [-1.1, 3.13, 4.67], "La39": [11.29, -0.2, 3.28], "O53": [6.7, 7.5, 7.68], "O54": [8.36, 3.74, 5.34], "O61": [1.87, 10.09, 2.68], "O63": [3.45, 5.21, 8.31], "O66": [6.88, 5.59, 10.5], "O76": [8.1, 3.81, 2.52], "O78": [1.37, 0.8, 0.97], "O87": [3.89, 2.47, 8.22], "O91": [1.82, 11.46, 5.61], "O98": [4.29, 11.43, 8.58], "O100": [0.63, 1.9, 3.45], "O103": [6.25, 1.13, 9.51], "O106": [1.17, 2.22, 6.65], "O109": [4.29, 0.35, 5.85], "Y110": [5.63, 1.36, 7.41]}}]}